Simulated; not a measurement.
{"formula": "Be2Ge2As3P", "space_group": "C2", "property": "large polarons", "method": {"name": "r²SCAN, by Fröhlich's model and Feynman's solution of it, from the band masses, the Born charges and the vibrations at Γ", "program": "dft", "known_error": "In our tests on six simple semiconductors and halides, the electrons' coupling lay within 20% of the value that follows from measurements in five (listed by Devreese, arXiv:cond-mat/0004497) and was half of it in CuCl (whose measured phonon we took from memory), and holes, edges of d or f bands and compounds of Pb, Bi or Po weren't tested."}, "notes": ["Spin–orbit coupling is left out. Where an edge is made of the levels of As, other than s levels, it can change that carrier's mass severalfold, and the other values change with the mass.", "Masses are in electron masses, at the polar phonons' energy from each band edge, and α is the Fröhlich coupling. The model leaves out short-range forces, which can trap a carrier whatever its α.", "Here k is in the reciprocal vectors of the cell that is given."], "caution": "Some of these results are doubtful; see the notes after them.", "structure": {"cell": {"a": 11.985, "b": 5.35, "c": 5.342, "beta": 116.46}, "sites": [["Be", "4c", 0.1216, 0, 0.863], ["Ge", "4c", 0.1236, 0.4865, 0.379], ["As", "2a", 0, 0.7696, 0], ["As", "4c", 0.2501, 0.2428, 0.2199], ["P", "2b", 0, 0.2192, 0.5]], "relaxed_in": "r²SCAN", "starting_structure": "a calculated one from the Open Quantum Materials Database"}, "values": {"electron_frohlich_coupling": 0.098, "electron_polaron_binding_meV": 3.9, "electron_polaron_mass_m_e": 0.37, "hole_frohlich_coupling": 0.102, "hole_polaron_binding_meV": 4.1, "hole_polaron_mass_m_e": 0.33, "mean_longitudinal_polar_phonon_meV": 40}, "ground_state": {"method": "r²SCAN", "program": "dft", "energy_above_hull_meV_per_atom": 3, "magnetic_order": "none"}, "notes_on_the_results": {"notes": ["ε∞ is 10.75 and ε₀ is 11.8, and 1/ε∞ − 1/ε₀, as a mean over directions, is 0.00861. The longitudinal polar modes that screen most lie between 20 and 71 meV. One mean stands for them only roughly.", "Electrons, at a point near k = (0.89, 0, 0): the conductivity mass is 0.36, and α uses ⟨√m⟩² = 0.34. Summed over the polar modes, α is 0.10, and with a mean phonon of 39 meV the length √(ħ/2mω) is 16.7 Å. The polaron is bound by 3.9 meV, and its mass is 0.37. By direction and band, the masses run from about 0.28 to 1.2 or more, so one mass stands for them only roughly.", "Holes, at Γ: the conductivity mass is 0.33, and α uses ⟨√m⟩² = 0.38, over 2 bands. Summed over the polar modes, α is 0.10, and with a mean phonon of 40 meV the length √(ħ/2mω) is 15.9 Å. The polaron is bound by 4.1 meV, and its mass is 0.33. With the band's anisotropy, the coupling adds to the polaron's mass, to first order, as α = 0.11 would in a round band. By direction and band, the masses run from about 0.11 to 1.9 or more, so one mass stands for them only roughly.", "Each band within 0.12 eV of an edge is calculated out to 0.4 Å⁻¹ from it, and interpolated smoothly between the calculated directions. The conductivity mass is from the carriers' mean squared speed in those bands, by Boltzmann's weights. Their kT is set to two fifths of the phonons' energy, so that a parabolic band's current would be carried at that energy.", "For the coupling and the range of masses, a band is taken as a parabola in each direction, which understates α and the polaron's mass where it flattens further out. Where it doesn't reach the phonons' energy, the parabola is fitted where it comes nearest to that, and is rough. In the coupling, a split-off band counts by its Boltzmann factor at 300 K, or is left out if it's over 0.04 eV away and flat in some direction. A polaron's mass is the conductivity mass times the factor that Feynman's whole solution gives for the ellipsoid that best fits its band.", "With so narrow a calculated gap, ε∞ and a light band's mass can be far off, and the polarons' values with them.", "The remaining notes are on the crystal's structure and ground state.", "At its size, the gap in r²SCAN is typically 20 to 40% too narrow, by our tests, and can be under half the real one."]}, "run_times": {"this_property": ["r²SCAN DFPT Γ-point phonons, permittivity and Born charges with their ground state (8 atoms, 128 k-points, 1,728-point non-uniform k-mesh for the field's response in a reduced basis): 7.4 min on 16 vCPUs (AMD EPYC).", "r²SCAN single point with band energies (8 atoms, 128 k-points, bands at 197 k-points): 11 s on 16 vCPUs (AMD EPYC).", "r²SCAN single point with band energies, 2 runs (8 atoms, 128 k-points): 8 s (bands at 1 k-point) and 20 s (bands at 105 k-points) on 4 vCPUs (AMD EPYC).", "Together these used 2.0 vCPU-hours."]}}